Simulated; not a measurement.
{"reaction": "In(NHtBu)3 → In(NHtBu)2 + NHtBu", "what": "Loss of NHtBu from tris(tert-butylamido)indium as a radical, in the gas", "ligands": {"NHtBu": "tert-butylamido"}, "about": "Each species is calculated as one uncharged molecule in vacuum, in its lowest form found, whatever its form in a real solid, liquid or vapour. Molecules are chosen to fill series, and some have never been made.", "series": ["Loss of NHtBu from M(NHtBu)3 as a radical, in the gas", "Loss of X from InX3 as a radical, in the gas", "Loss of NHtBu from In(NHtBu)Z2 as a radical, in the gas"], "method": {"program": "The DFT code, in Gaussian basis sets, with all electrons and scalar relativity (X2C).", "structures": "Shapes, conformers and spins were searched with the learned potential OrbMol-v2. The lowest few of each spin were then relaxed in PBE0-D3(BJ), which also gave the harmonic vibrations. That used x2c-TZVPPall on C and H, and the energies' basis on other atoms.", "energies": "Single points on those structures, each with a search for lower electronic states, in x2c-TZVPPall (quadruple zeta from K on) with added diffuse functions, and with no counterpoise correction. Open shells are unrestricted, and so is a singlet where that lowers it. Each species has the spin that is lowest in ωB97M-V, which is the main method. ωB97M(2) is a double hybrid.", "CCSD(T)": "On restricted Hartree–Fock orbitals, in x2c-TZVPPall, plus MP2's change on going to x2c-QZVPPall with added diffuse functions. Hf to Hg instead have cc-pwCVTZ-PP and cc-pwCVQZ-PP, with core potentials. The valence is correlated, with any shells just under it, and the rest is frozen. It isn't extrapolated to a complete basis.", "thermal_terms": "An ideal gas at 1 bar, of rigid rotors with PBE0-D3(BJ)'s unscaled harmonic vibrations. The entropy of modes under about 100 cm⁻¹ is damped by Grimme's formula. Only one conformer counts, so entropies and free energies of floppy molecules are rough. All the methods share these terms, and the spin–orbit shift.", "charges_and_bond_orders": "Intrinsic charges and spin populations come from the DFT code's own form of intrinsic atomic orbitals, and bond orders are Wiberg–Mayer indices in similar orbitals.", "spin_orbit_coupling": "Its shift is that of self-consistent two-component PBE0, in a triple-zeta basis with spin–orbit core potentials on heavy atoms. A light degenerate radical has its first-order lowering instead, and a free F, Cl or Br atom has its hydride's shift plus that lowering (an atom's from the DFT code's built-in PBE atom)."}, "check_against_measurements": "This reaction counts as unchecked, as the check had too few cases like it. On 36 measured main-group bond enthalpies (nearly all to H, halogens or alkyls, and none of them to Ga or In), ωB97M-V is off by a mean of 10 kJ/mol (3.1%), and passes the marks that were set beforehand.", "check_of_the_search": "Of 139 random reactions that were searched again, with 2.5 times the effort and other random starts, 0 of 263 species and 2 of 32 saddles came out over 4 kJ/mol lower. The largest fall in a barrier was 41 kJ/mol (13%). The reaction enthalpies moved by a mean of 0.1 kJ/mol (0.04%). That leaves out 1 whose repeat hadn't ended.", "products_less_reactants": {"enthalpy_at_298_K_kJ_per_mol": {"ωB97M-V": 279.0, "PBE0-D3(BJ)": 255.2, "r²SCAN-D4": 237.4, "ωB97M(2)": 282.2, "CCSD(T)": 278.7}, "agreement": "The 5 values agree on its sign. They span 45 kJ/mol, or 16% of ωB97M-V's.", "its_parts_kJ_per_mol": {"ωB97M-V electronic energy": 291.3, "spin–orbit shift": 0.0, "PBE0-D3(BJ) zero-point energy": -12.8, "heating to 298 K": 0.6}, "PBE0-D3(BJ)_entropy_at_298_K_J_per_mol_K": 199, "ωB97M-V_Gibbs_energy_at_1_bar_kJ_per_mol": {"298 K": 220, "500 K": 177, "700 K": 134}, "D3(BJ)_dispersion's_part_of_PBE0's_value_kJ_per_mol": 20.4}, "the_broken_bond_in_PBE0-D3(BJ)": {"ligand": "NHtBu", "distances_Å": {"In–N": 2.037}, "bond_order": 0.89, "relaxed_force_constant_N_per_m": 234, "ligand's_intrinsic_charge_e": -0.34, "ligand's_Bader_charge_e": -0.53, "electronic_energy_to_part_the_unrelaxed_fragments_kJ_per_mol": 284, "their_relaxation_afterwards_kJ_per_mol": {"the rest": -9, "the ligand": -8}}, "ceilings_on_the_rate": {"method": "A rough ceiling, as no path was searched: the equilibrium constant, times the rate at which the two products would rejoin if every collision of hard spheres 5 Å across did so, and at most kT/h. A barrier to rejoining, a change of spin or the need to line up makes the real rate lower, perhaps by powers of ten. It's the forward rate alone, in the high-pressure limit, so a small molecule at a reactor's pressure can be far slower, and a surface far faster. The rates aren't checked against measurements, and an error of 10 kJ/mol changes one 8-fold at 300 °C. The methods share their entropies, whose error can be tenfold too, and isn't in the spread.", "200 °C": {"log10_of_the_rate_per_s": {"ωB97M-V": -10.4, "PBE0-D3(BJ)": -7.8, "r²SCAN-D4": -5.9, "ωB97M(2)": -10.8, "CCSD(T)": -10.4}, "spread_across_methods_in_powers_of_ten": 4.9, "in_ωB97M-V": {"set_by": "the products' parting", "ΔH_kJ_per_mol": 277, "log10_of_the_prefactor_of_exp(−ΔH/RT)_per_s": 20.2}}, "300 °C": {"log10_of_the_rate_per_s": {"ωB97M-V": -5.0, "PBE0-D3(BJ)": -2.9, "r²SCAN-D4": -1.2, "ωB97M(2)": -5.3, "CCSD(T)": -5.0}, "spread_across_methods_in_powers_of_ten": 4.1, "in_ωB97M-V": {"set_by": "the products' parting", "ΔH_kJ_per_mol": 276, "log10_of_the_prefactor_of_exp(−ΔH/RT)_per_s": 20.2}}, "400 °C": {"log10_of_the_rate_per_s": {"ωB97M-V": -1.2, "PBE0-D3(BJ)": 0.6, "r²SCAN-D4": 2.0, "ωB97M(2)": -1.5, "CCSD(T)": -1.2}, "spread_across_methods_in_powers_of_ten": 3.5, "in_ωB97M-V": {"set_by": "the products' parting", "ΔH_kJ_per_mol": 275, "log10_of_the_prefactor_of_exp(−ΔH/RT)_per_s": 20.1}}}, "species": [{"species": "In(NHtBu)3", "name": "tris(tert-butylamido)indium", "formula": "C12H30InN3", "spin": "singlet", "starts_relaxed": {"by the learned potential": 48, "by DFT, until clearly higher": 2}, "in_PBE0-D3(BJ)": {"bonds_to_the_centre": [{"ligand": "NHtBu", "count": 1, "distances_Å": {"In–N": 2.037}, "bond_order": 0.89, "relaxed_force_constant_N_per_m": 234, "ligand's_intrinsic_charge_e": -0.34}, {"ligand": "NHtBu", "count": 2, "distances_Å": {"In–N": 2.026}, "bond_order": 0.91, "relaxed_force_constant_N_per_m": 249, "ligand's_intrinsic_charge_e": -0.34}], "angles_degrees": {"N–In–N": [118, 121]}, "centre's_charge_e": {"intrinsic": 1.01, "Bader": 1.6}, "dipole_moment_D": 0.4, "highest_filled_level_eV": -6.02, "orbital_gap_eV": 5.4, "zero_point_energy_kJ_per_mol": 1083.5, "entropy_at_298_K_J_per_mol_K": 660, "strongest_harmonic_infrared_bands_[cm⁻¹,km/mol]": [[645, 79], [1257, 363], [3032, 140], [3115, 256], [3130, 195]], "atoms_Å": "In 0.000 0.000 0.000; C -0.198 -2.116 2.775; C -1.123 -2.413 1.600; C -0.477 -3.455 0.684; C -2.443 -2.966 2.132; N -1.407 -1.162 0.906; H -0.679 -1.420 3.464; H 0.737 -1.659 2.440; H 0.054 -3.029 3.318; H 0.472 -3.083 0.286; H -1.131 -3.672 -0.163; H -0.277 -4.392 1.210; H -2.921 -2.237 2.788; H -3.127 -3.188 1.308; H -2.285 -3.890 2.692; H -2.264 -1.230 0.374; C 2.872 1.388 -0.988; C 3.154 0.046 -0.332; C 4.258 0.217 0.713; C 3.619 -0.947 -1.399; N 1.951 -0.433 0.331; H 3.780 1.801 -1.429; H 2.136 1.280 -1.789; H 2.495 2.104 -0.252; H 4.458 -0.733 1.215; H 3.951 0.940 1.471; H 5.191 0.559 0.258; H 2.845 -1.074 -2.159; H 4.536 -0.611 -1.891; H 3.816 -1.924 -0.951; H 2.114 -1.333 0.759; C -1.958 3.042 -2.444; C -1.807 2.307 -1.113; C -1.867 3.319 0.034; C -2.943 1.307 -0.957; N -0.537 1.594 -1.129; H -1.136 3.749 -2.587; H -2.894 3.604 -2.484; H -1.940 2.331 -3.272; H -1.771 2.808 0.994; H -2.808 3.875 0.034; H -1.049 4.039 -0.050; H -2.891 0.545 -1.738; H -2.901 0.821 0.021; H -3.911 1.807 -1.031; H 0.226 2.229 -1.316"}}, {"species": "In(NHtBu)2", "name": "bis(tert-butylamido)indium", "formula": "C8H20InN2", "spin": "doublet", "⟨S²⟩_in_ωB97M-V": 0.759, "starts_relaxed": {"by the learned potential": 32, "by DFT, until clearly higher": 2}, "in_PBE0-D3(BJ)": {"bonds_to_the_centre": [{"ligand": "NHtBu", "count": 2, "distances_Å": {"In–N": 2.085}, "bond_order": 0.95, "relaxed_force_constant_N_per_m": 159, "ligand's_intrinsic_charge_e": -0.3}], "angles_degrees": {"N–In–N": [104]}, "centre's_charge_e": {"intrinsic": 0.59, "Bader": 0.96}, "centre's_intrinsic_spin_population": 0.56, "dipole_moment_D": 0.25, "highest_filled_level_eV": -5.33, "orbital_gap_eV": 2.53, "zero_point_energy_kJ_per_mol": 718.8, "entropy_at_298_K_J_per_mol_K": 528, "strongest_harmonic_infrared_bands_[cm⁻¹,km/mol]": [[1246, 269], [1384, 67], [3030, 100], [3113, 214], [3132, 118]], "atoms_Å": "In 0.000 0.000 0.000; C -1.591 3.381 -0.116; C -0.348 3.006 -0.926; C -0.320 3.833 -2.214; C 0.901 3.306 -0.110; N -0.335 1.599 -1.296; H -1.616 2.815 0.818; H -2.498 3.146 -0.678; H -1.608 4.447 0.126; H 0.565 3.585 -2.802; H -1.204 3.624 -2.822; H -0.308 4.902 -1.993; H 1.798 3.041 -0.673; H 0.955 4.365 0.150; H 0.900 2.735 0.825; H -1.121 1.394 -1.907; C -0.851 -3.297 0.404; C 0.059 -3.063 -0.794; C -0.380 -3.970 -1.946; C 1.502 -3.400 -0.413; N -0.088 -1.682 -1.228; H -1.886 -3.059 0.149; H -0.805 -4.336 0.735; H -0.551 -2.668 1.248; H -0.308 -5.024 -1.665; H -1.410 -3.751 -2.228; H 0.255 -3.811 -2.822; H 2.174 -3.212 -1.254; H 1.609 -4.448 -0.121; H 1.826 -2.775 0.424; H 0.452 -1.527 -2.074"}}, {"species": "NHtBu", "name": "tert-butylaminyl radical", "formula": "C4H10N", "smiles": "CC(C)(C)[NH]", "spin": "doublet", "⟨S²⟩_in_ωB97M-V": 0.754}], "run_times": ["search over shapes, conformers and spins, with the learned potential OrbMol-v2, 3 runs (15 to 46 atoms): 44 to 470 s each on 4 vCPUs (AMD EPYC).", "PBE0-D3(BJ) relaxations and vibrations, in the DFT code, 2 runs (31 to 46 atoms): 896 to 1,192 s each on 16 vCPUs (AMD EPYC, Intel Xeon).", "single points in four functionals, with PBE0's charges and bond orders, in the DFT code, 2 runs (31 to 46 atoms): 146 to 408 s each on 16 vCPUs (AMD EPYC).", "PBE0-D3(BJ) relaxations and vibrations, in the DFT code (15 atoms): 48 s on 4 vCPUs (AMD EPYC).", "single points in four functionals, with PBE0's charges and bond orders, in the DFT code (15 atoms): 65 s on 4 vCPUs (AMD EPYC).", "PBE0 single points without and with spin–orbit coupling, in the DFT code (46 atoms): 49 s on 16 vCPUs (AMD EPYC).", "CCSD(T) in a triple-zeta basis, and MP2 in a quadruple-zeta one, in the DFT code, 2 runs (31 to 46 atoms): 145 to 207 s each on one H200.", "PBE0 single points without and with spin–orbit coupling, in the DFT code (31 atoms): 222 s on 8 vCPUs (AMD EPYC).", "PBE0 single points without and with spin–orbit coupling, in the DFT code (15 atoms): 109 s on 4 vCPUs (AMD EPYC).", "CCSD(T) in a triple-zeta basis, and MP2 in a quadruple-zeta one, in the DFT code (15 atoms): 133 s on 16 vCPUs (AMD EPYC).", "PBE0-D3(BJ) single points of the two unrelaxed fragments, in the DFT code (31 atoms): 16 s on 16 vCPUs (AMD EPYC)."]}